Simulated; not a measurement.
{"formula": "BiMn3(BO3)4", "space_group": "C2", "property": "phonon spectrum", "method": {"name": "harmonic phonons by finite displacements in r²SCAN+U", "program": "The DFT code for the forces and phonopy 4.13 for the dynamical matrices, with our own scripts for the force constants, their interpolation and the sums", "known_error": "In our tests of r²SCAN on magnetic insulators, mostly with a U, the highest optical frequency at Γ, without any longitudinal shift, was typically 1% from the measured one and at worst 35% (17 crystals), and the entropy, which lacks the spins' part, up to 22% too low (4). Those tests had phonopy's usual interpolation, and not this one, which hasn't been tested against measurement. It's least sure for the softest sound waves, which it can make too stiff or too soft, and so for the displacements, above all in layers, chains or molecules."}, "notes": ["The force constants are from frozen waves at 8 distinct wavevectors, on a superlattice that is at least 11 Å across.", "Its magnetic state has less symmetry than its space group, as has any distortion that comes with it, which can split modes, and where it makes two kinds of one named point, the softer is listed.", "The LO–TO splitting is from Born charges and ε∞ found by perturbation theory with PBEsol+U, on the crystal as relaxed in PBEsol+U, with a U of 3.9 eV on Mn, so the longitudinal modes and the highest frequency are less sure than the rest.", "The optical frequencies at Γ are without the shift of the longitudinal modes.", "The sums over the modes are given whether or not the crystal survives to each temperature, and leave out anharmonicity, thermal expansion and the spins' part.", "The forces are those of its calculated ferrimagnetic order at 0 K.", "An instability between the calculated wavevectors could be missed, as could a weak one to a uniform strain.", "The Debye temperature is that of a Debye spectrum with the same mean frequency, and can lie far from the usual one, which rests on the sound waves.", "Wavevectors q are in the reciprocal axes of the conventional cell. After ≡ comes the shortest equivalent one.", "The vibrations are calculated without spin–orbit coupling, which can shift them with such heavy atoms.", "The remaining notes are on the crystal's structure and ground state.", "In our tests on oxides, the gap in r²SCAN with a U missed measured ones by 0.5 eV on average, and was about as often too wide as too narrow.", "r²SCAN+U can choose the wrong magnetic order, or give one to a crystal that really has none.", "With a U, an order of the d orbitals can distort a crystal far more than it really does."], "caution": "Some of these results are doubtful; see the notes after them.", "structure": {"cell": {"a": 7.41, "b": 9.269, "c": 6.497, "beta": 113.15}, "sites": [["Bi", "2a", 0, 0, 0], ["Mn", "2a", 0, 0.4293, 0], ["Mn", "4c", 0.2195, 0.7622, 0.541], ["B", "2b", 0, 0.043, 0.5], ["B", "2b", 0, 0.4779, 0.5], ["B", "4c", 0.2174, 0.7169, 0.0546], ["O", "2b", 0, 0.6291, 0.5], ["O", "2b", 0, 0.8941, 0.5], ["O", "4c", 0.0871, 0.4104, 0.3761], ["O", "4c", 0.092, 0.1101, 0.381], ["O", "4c", 0.161, 0.7973, 0.195], ["O", "4c", 0.1959, 0.2787, 0.0762], ["O", "4c", 0.2, 0.5683, 0.038]], "relaxed_in": "r²SCAN+U (U = 1.7 eV on Mn)", "starting_structure": "a calculated one from the Alexandria database"}, "values": {"has_imaginary_modes": false, "highest_frequency_cm-1": 1420, "optical_frequencies_at_gamma_cm-1": [71, 80, 94, 126, 139, 151, 168, 177, 188, 195, 196, 202, 222, 233, 237, 252, 256, 266, 269, 280, 294, 295, 319, 322, 338, 353, 372, 445, 459, 475, 477, 485, 515, 573, 577, 615, 616, 617, 642, 648, 664, 677, 718, 721, 728, 957, 959, 967, 993, 1144, 1195, 1200, 1216, 1264, 1274, 1312, 1314], "highest_longitudinal_frequency_at_gamma_cm-1": 1420, "frequencies_at_zone_boundary_cm-1": {"q = (0, 0, 1/2)": [56, 58, 84, 98, 98, 117, 130, 154, 158, 174, 176, 188, 193, 217, 219, 222, 240, 245, 248, 264, 265, 277, 283, 288, 316, 321, 333, 341, 360, 384, 446, 462, 469, 472, 488, 496, 574, 580, 613, 615, 623, 636, 649, 665, 707, 709, 727, 740, 954, 962, 968, 992, 1144, 1198, 1200, 1213, 1264, 1294, 1305, 1360], "q = (1/2, 1/2, 0)": [57, 70, 95, 115, 126, 133, 142, 155, 170, 184, 187, 191, 210, 215, 219, 228, 240, 242, 253, 264, 266, 271, 288, 299, 315, 325, 331, 345, 354, 381, 416, 425, 442, 475, 481, 485, 576, 594, 599, 605, 640, 654, 662, 678, 704, 707, 725, 732, 959, 969, 974, 993, 1162, 1198, 1219, 1237, 1262, 1281, 1322, 1358], "q = (1/2, 1/2, 1/2)": [61, 74, 91, 104, 135, 139, 160, 171, 176, 182, 184, 193, 208, 214, 226, 237, 241, 245, 247, 264, 274, 280, 293, 305, 314, 326, 337, 349, 358, 381, 406, 430, 443, 461, 470, 475, 578, 591, 596, 607, 640, 653, 664, 679, 682, 714, 730, 733, 962, 968, 972, 993, 1158, 1197, 1212, 1226, 1267, 1285, 1301, 1415], "q = (1, 0, 0) ≡ (0, 1, 0)": [69, 77, 91, 105, 118, 140, 153, 169, 177, 188, 191, 196, 204, 223, 230, 236, 244, 248, 257, 287, 294, 305, 306, 322, 326, 331, 339, 354, 355, 357, 374, 391, 392, 444, 449, 492, 571, 597, 600, 614, 655, 661, 664, 680, 691, 712, 726, 728, 967, 970, 975, 1001, 1146, 1177, 1250, 1261, 1277, 1299, 1318, 1342], "q = (1, 0, 1/2) ≡ (0, 1, 1/2)": [71, 90, 93, 118, 130, 135, 156, 181, 183, 187, 196, 197, 208, 210, 223, 225, 248, 254, 257, 287, 288, 306, 315, 318, 323, 338, 344, 348, 363, 368, 379, 380, 396, 454, 463, 469, 572, 590, 595, 611, 653, 655, 664, 694, 695, 697, 724, 734, 965, 973, 977, 1000, 1146, 1176, 1240, 1242, 1272, 1313, 1325, 1361]}, "dispersion_cm-1": {"(ζ, 0, 0)": {"ζ = 0": [0, 0, 0, 76, 80, 94, 136, 139, 158, 168, 177, 188, 195, 199, 202, 224, 233, 237, 255, 256, 266, 269, 284, 295, 311, 320, 323, 338, 353, 372, 446, 475, 476, 485, 506, 515, 574, 577, 615, 616, 618, 642, 648, 664, 708, 721, 722, 741, 957, 959, 967, 993, 1144, 1200, 1206, 1216, 1265, 1278, 1312, 1346], "ζ = 1/2*": [63, 74, 92, 102, 123, 136, 147, 165, 169, 178, 187, 195, 200, 213, 222, 232, 235, 251, 253, 263, 266, 274, 293, 295, 306, 313, 328, 353, 358, 376, 399, 439, 454, 463, 487, 499, 570, 584, 596, 612, 644, 656, 657, 680, 700, 711, 725, 739, 962, 968, 968, 995, 1146, 1188, 1222, 1252, 1269, 1294, 1304, 1350], "ζ = 1": [69, 77, 91, 105, 118, 140, 153, 169, 177, 188, 191, 196, 204, 223, 230, 236, 244, 248, 257, 287, 294, 305, 306, 322, 326, 331, 339, 354, 355, 357, 374, 391, 392, 444, 449, 492, 571, 597, 600, 614, 655, 661, 664, 680, 691, 712, 726, 728, 967, 970, 975, 1001, 1146, 1177, 1250, 1261, 1277, 1299, 1318, 1342]}, "(0, ζ, 0)": {"ζ = 0": [0, 0, 0, 71, 92, 94, 126, 143, 151, 168, 177, 188, 196, 197, 202, 222, 234, 237, 252, 256, 269, 269, 280, 294, 304, 319, 328, 338, 355, 372, 445, 459, 477, 484, 510, 536, 573, 581, 615, 616, 617, 642, 650, 664, 677, 718, 721, 728, 957, 959, 967, 993, 1165, 1195, 1214, 1263, 1264, 1274, 1314, 1363], "ζ = 1/2*": [45, 64, 85, 90, 104, 144, 157, 166, 174, 179, 180, 189, 201, 207, 226, 227, 235, 237, 249, 256, 273, 285, 290, 304, 307, 326, 328, 344, 355, 367, 405, 435, 443, 457, 487, 516, 572, 593, 605, 614, 639, 657, 657, 672, 680, 717, 724, 727, 962, 963, 976, 994, 1160, 1186, 1236, 1251, 1276, 1279, 1323, 1354], "ζ = 1": [69, 77, 91, 105, 118, 140, 153, 169, 177, 188, 191, 196, 204, 223, 230, 236, 244, 248, 257, 287, 294, 305, 306, 322, 326, 331, 339, 354, 355, 357, 374, 391, 392, 444, 449, 492, 571, 597, 600, 614, 655, 661, 664, 680, 691, 712, 726, 728, 967, 970, 975, 1001, 1146, 1177, 1250, 1261, 1277, 1299, 1318, 1342]}, "(0, 0, ζ)": {"ζ = 0": [0, 0, 0, 73, 80, 97, 134, 139, 152, 168, 180, 188, 195, 196, 202, 230, 233, 240, 256, 266, 269, 279, 292, 295, 317, 322, 338, 351, 353, 372, 445, 459, 475, 479, 485, 515, 574, 577, 615, 616, 617, 642, 648, 665, 701, 718, 721, 738, 957, 959, 967, 993, 1144, 1198, 1200, 1216, 1264, 1281, 1312, 1349], "ζ = 1/4*": [36, 42, 72, 81, 85, 114, 129, 148, 154, 170, 178, 186, 197, 203, 212, 229, 235, 239, 253, 261, 274, 277, 288, 292, 316, 322, 333, 346, 357, 378, 445, 459, 472, 476, 485, 507, 574, 578, 614, 615, 621, 639, 649, 665, 704, 713, 725, 739, 955, 961, 967, 993, 1144, 1198, 1200, 1215, 1264, 1286, 1309, 1355], "ζ = 1/2": [56, 58, 84, 98, 98, 117, 130, 154, 158, 174, 176, 188, 193, 217, 219, 222, 240, 245, 248, 264, 265, 277, 283, 288, 316, 321, 333, 341, 360, 384, 446, 462, 469, 472, 488, 496, 574, 580, 613, 615, 623, 636, 649, 665, 707, 709, 727, 740, 954, 962, 968, 992, 1144, 1198, 1200, 1213, 1264, 1294, 1305, 1360]}}, "density_of_states": {"bin_width_cm-1": 100, "percent_of_modes": [6, 14, 18, 12, 9, 5, 10, 5, 0, 7, 0, 3, 7, 3, 0]}, "mean_frequency_cm-1": 520, "mean_frequency_by_element_cm-1": {"Bi": 96, "Mn": 278, "B": 879, "O": 496}, "debye_temperature_of_the_mean_frequency_K": 998, "widest_gap_cm-1": 199, "branch_groups": [{"branches": 36, "range_cm-1": [0, 536], "kinetic_energy_percent": {"O": 61, "Mn": 24}}, {"branches": 12, "range_cm-1": [569, 755], "kinetic_energy_percent": {"O": 67, "B": 30}}, {"branches": 3, "range_cm-1": [954, 977], "kinetic_energy_percent": {"O": 98}}, {"branches": 1, "range_cm-1": [991, 1001], "kinetic_energy_percent": {"O": 99}}, {"branches": 1, "range_cm-1": [1144, 1165], "kinetic_energy_percent": {"B": 72, "O": 28}}, {"branches": 7, "range_cm-1": [1176, 1420], "kinetic_energy_percent": {"B": 72, "O": 27}}], "zero_point_energy_meV_per_atom": 96.7, "vibrational_free_energy_meV_per_atom": {"50 K": 97, "100 K": 95, "200 K": 88, "298 K": 75, "600 K": 5, "1000 K": -139}, "vibrational_entropy_J_per_K_mol_atoms": {"50 K": 0.9, "100 K": 3.6, "200 K": 9.9, "298 K": 15.5, "600 K": 28.6, "1000 K": 40.0}, "isochoric_heat_capacity_J_per_K_mol_atoms": {"50 K": 2.1, "100 K": 6.2, "200 K": 12.2, "298 K": 15.9, "600 K": 21.2, "1000 K": 23.4}, "isochoric_specific_heat_at_298_K_J_per_g_K": 0.521, "mean_on_site_force_constant_N_per_m": {"Bi": 163, "Mn": 322, "B": 592, "O": 327}, "rms_displacement_along_one_axis_at_298_K_Å": {"Bi": 0.078, "Mn": 0.067, "B": 0.073, "O": 0.087}, "rms_displacement_along_one_axis_at_0_K_Å": {"Bi": 0.032, "Mn": 0.038, "B": 0.052, "O": 0.057}, "rms_displacement_by_axis_at_298_K_Å": {"Bi": {"a": 0.074, "b": 0.079, "c": 0.077}, "Mn": {"a": 0.062, "b": 0.058, "c": 0.077}, "B": {"a": 0.072, "b": 0.066, "c": 0.075}, "O": {"a": 0.085, "b": 0.079, "c": 0.089}}}, "ground_state": {"method": "r²SCAN+U", "program": "dft", "energy_above_hull_meV_per_atom": 24, "magnetic_order": "ferrimagnetic", "kind_of_order_is_decided_in_this_method": false}, "notes_on_the_results": {"notes": ["For the interpolation, each force constant, apart from the dipoles' part, which is summed by Ewald's method, is shared among its pair's periodic images, with weights that fall as the seventh power of their distance, and the shares are then adjusted to meet Born and Huang's conditions of rotational invariance and zero stress. That leaves the modes at the superlattice's own wavevectors as they were calculated.", "The zone's boundary is listed only where a wave doubles the cell. The softest mode there has 73% of its kinetic energy on Bi and 14% on O, and moves the atoms mostly along a. Bi moves furthest.", "Its d or f orbitals are ordered, and how its modes split depends on which of their states the search found.", "The dispersion's lines are in the reciprocal axes of the conventional cell, and run from Γ up to the wave that doubles the primitive cell. A point with * is interpolated, which is least sure for the lowest branches, and can make a real mode imaginary, or an imaginary one real. At ζ = 0 the longitudinal modes have their shift for that direction. The moments make some equivalent directions unlike. Each line is only one of those, and its indices don't say which.", "The remaining notes are on the crystal's structure and ground state.", "The crystal's relaxation began in space group R32 with 20 atoms in the primitive cell, and didn't keep that symmetry.", "The magnetic order is undecided, since most of the net moment is that of Mn spins, alone or in chains or layers, on which the other spins' couplings largely cancel, and no order was obtained that differs only in that these alternate.", "Against the structure on which the magnetic orders were first compared, the lowest one's relaxation strains the crystal by up to 6.3% and shifts atoms by up to 0.14 Å."]}, "run_times": {"this_property": ["r²SCAN+U single point, 541 runs (spin-polarised): from 31 s (40 atoms, 64 k-points) to 4.2 min (80 atoms, 32 k-points) on 16 vCPUs, summing to 14 h.", "PBEsol+U single point, 4 runs (spin-polarised): from 18 s (40 atoms, 24 k-points) to 77 s (40 atoms, 100 k-points) on 16 vCPUs (AMD EPYC), summing to 2.4 min.", "PBEsol+U search for the lowest filling of the orbitals (40 atoms, 9 k-points, spin-polarised, light settings): 47 s on 4 vCPUs (AMD EPYC).", "PBEsol+U relaxation (40 atoms, 24 k-points, spin-polarised, 7 steps): 41 s on 16 vCPUs (AMD EPYC).", "PBEsol+U single point with band energies, 3 runs (20 atoms, 216 k-points, spin-polarised): from 26 s (bands at 15 k-points) to 62 s (bands at 199 k-points) on 16 vCPUs (AMD EPYC), summing to 2.1 min.", "PBEsol+U DFPT permittivity and Born charges with their ground state (20 atoms, 120 k-points, further k-points of its own for the field's response, spin-polarised): 75 s on 16 vCPUs (AMD EPYC).", "phonopy, phonon spectrum and thermal properties from given force constants (20 atoms): 54 s on 4 vCPUs (Intel Xeon).", "phonopy, phonon spectrum and thermal properties from given force constants (20 atoms): 2.3 min on 1 vCPU (Intel Xeon).", "phonopy, phonon density of states from given force constants (20 atoms): 54 s on 1 vCPU (Intel Xeon).", "phonopy, phonon dispersion from given force constants (20 atoms): 1 s on 1 vCPU (Intel Xeon).", "Together these used 232 vCPU-hours."]}}